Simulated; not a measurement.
{"formula": "NH4PbCl3", "space_group": "R3", "property": "electric field gradients and quadrupole couplings", "method": {"name": "r²SCAN", "program": "dft", "known_error": "In our tests on 74 crystals, 83 quadrupole couplings of various elements lay typically 10% from the measured ones, and within 25% four times in five, though small ones can be far off."}, "notes": ["The gradients are for atoms at rest. Vzz is the tensor's principal value of largest size. A coupling is the size of eQVzz/h, for the isotope's tabulated quadrupole moment Q (Stone, IAEA, INDC(NDS)-0833, 2021). A site's number counts its element's sites in the structure's order.", "Spin–orbit coupling is left out, which can move the gradients at and beside Pb. In our tests it moved some heavy elements' by next to nothing, and Bi's in Bi₂Se₃ by over half.", "We haven't compared a gradient at Pb with measurement, so the known error doesn't cover it.", "Our tests had no ²H, and no ¹⁴N in a molecule. Where water or a CH₃, NH₃ or NH₄ group turns, a measured coupling is an average, and can be far smaller.", "The remaining notes are on the crystal's structure and ground state.", "Without spin–orbit coupling, the gap in r²SCAN of a halide of Tl or Pb is typically about 10% too narrow.", "With spin–orbit coupling a gap in r²SCAN is usually too narrow, so it needn't be nearer the real one than the gap without."], "structure": {"cell": {"a": 7.532, "c": 10.759}, "sites": [["N", "3a", 0, 0, 0], ["H", "3a", 0, 0, 0.0951], ["H", "9b", 0.1307, 0.0019, 0.9692], ["Pb", "3a", 0, 0, 0.4353], ["Cl", "9b", 0.0125, 0.4269, 0.9192]], "relaxed_in": "r²SCAN", "starting_structure": "a calculated one from the Open Quantum Materials Database"}, "values": {"sites": {"N": {"Vzz_1e21_V_per_m2": 0.2, "asymmetry": 0.0, "isotope": "14N", "quadrupole_coupling_size_MHz": 0.101, "highest_NQR_line_MHz": 0.076}, "H1": {"Vzz_1e21_V_per_m2": 3.16, "asymmetry": 0.0, "isotope": "2H", "quadrupole_coupling_size_MHz": 0.219, "highest_NQR_line_MHz": 0.164}, "H2": {"Vzz_1e21_V_per_m2": 2.82, "asymmetry": 0.01, "isotope": "2H", "quadrupole_coupling_size_MHz": 0.195, "highest_NQR_line_MHz": 0.147}, "Pb": {"Vzz_1e21_V_per_m2": -5.19, "asymmetry": 0.0}, "Cl": {"Vzz_1e21_V_per_m2": 7.6, "asymmetry": 0.55, "Vzz_axis": "at 79° to the line to its nearest atom, an H", "isotope": "35Cl", "quadrupole_coupling_size_MHz": 15.0, "highest_NQR_line_MHz": 7.87}}}, "ground_state": {"method": "r²SCAN", "program": "dft", "energy_above_hull_meV_per_atom": 24, "magnetic_order": "none"}, "notes_on_the_results": {"notes": ["By Löwdin's projections, Cl's p orbital along the axis of Vzz holds 1.73 electrons, and the two across it 1.92 each on average. These counts move charge from anions to cations, so they compare only between sites with like neighbours, and to about 0.03 electron. In our tests an imbalance of under 0.2 electron followed the gradient poorly."]}, "run_times": {"this_property": ["r²SCAN single point with electric field gradients (9 atoms, 250 k-points): 13 s on 4 vCPUs (Intel Xeon).", "r²SCAN single point (9 atoms, 250 k-points): 18 s on 4 vCPUs (Intel Xeon).", "Together these used 2.1 vCPU-minutes."]}}